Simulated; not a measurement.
{"fragment": "cyclo[C(CH)CCHCHCH]", "formula": "C6H4", "face": "Pt(111)", "about": "Part of a network of reactions for the thermal atomic layer deposition of Pt on itself. The slab was cut from the crystal at rev-vdW-DF2's lattice (a = 3.954 Å), and is 6.8 Å thick, with its lowest 50% of atoms held. In rev-vdW-DF2's tests of this slab with Cl, CO and an adatom, a finer k-mesh than the energies' moved an energy of adsorption by up to 0.02 eV (1.5%), a wider cell (where the site was the same) by 0.03 eV (1.7%), and more held layers by 0.04 eV (2.7%), where the percentages are of those energies' mean size.", "method": "Plane-wave PAW DFT. rev-vdW-DF2 made the structures and vibrations, from starts that learned potentials proposed, and r²SCAN+rVV10, optB88-vdW and RPBE are single points on those structures. optB88-vdW is close kin to rev-vdW-DF2, so their agreement shows little, and RPBE has no dispersion, so it binds large fragments too weakly. A star marks what is adsorbed. Each fragment is alone in its cell on a clean face, where a film that grows is crowded and rough. Energies are electronic, with no zero-point energy unless they say so. The slab is Pt76, with its lowest 38 atoms held, in a cell of 1.29 nm² by 25 Å, with a dipole correction. Its k-mesh is 2×2 shifted for structures and 3×3 shifted for energies, which are extrapolated from a Gaussian smearing of 0.2 eV. Each energy had a search for lower electronic states. rev-vdW-DF2's also tested for a magnet, and the other methods have spin only where it found one. Free molecules and solids were relaxed in rev-vdW-DF2 too, in cells and meshes of their own, and each method has one cutoff for them and the slab. Atoms count as bonded within 1.22 times the sum of their covalent radii plus 0.1 Å, and hollows of different stacking aren't told apart. Wavenumbers are with the slab held still, so by the reduced mass the stretch of a bond to one of its atoms is too low, by up to about half where that atom is much the lighter.", "search": "The learned potential PET-MAD relaxed 112 starts, which were made by docking it at random sites. It then tried 96 changes to the lowest. Another learned potential relaxed 144 more starts. DFT relaxed 3 of the proposed structures.", "known_errors": ["Against 9 binding energies of H, O and small molecules on Ru, Rh and Ir, derived from measurements, the mean absolute error was 0.33 eV (29% of the mean size) in rev-vdW-DF2, 0.49 (43%) in r²SCAN+rVV10, 0.33 (29%) in optB88-vdW and 0.29 (25%) in RPBE. In rev-vdW-DF2, all of them were too strong. RPBE's error is mostly that of NH₃ and two alkanes, which it binds too weakly or not at all. In rev-vdW-DF2, 7 differences between them of over 0.2 eV (0.61 on average) were 25% off, and 100% had the right sign. So rev-vdW-DF2 missed our pass mark (0.2 eV and 25%, with differences under 50% off and 85% right in sign). Trends between faces are barely tested. No measured case had a halogen, a precursor or a large ligand, or was on Mo or a compound.", "A random 75 early fragments were searched again, about three times as hard and from another seed. In rev-vdW-DF2 that found a state over 0.1 eV lower (3% of a mean formation energy) in 6 of them, by at most 0.8 eV. The larger ones among them had had about 50 to 65 starts on PET-MAD, where later ones have 112."], "first_starts_that_became_something_else_on_PET-MAD": {"cyclo[CCCHCHCH]* + CH*": 3, "cyclo[C(CH)CCHCCH]* + H*": 2, "cyclo[C(CH)CCHCHC]* + H*": 1, "CHCHCHCCCH*": 1}, "formation_energy_eV": {"reaction": "6 CH4(g) → cyclo[C(CH)CCHCHCH]* + 10 H2(g)", "rev-vdW-DF2": 6.54, "r²SCAN+rVV10": 7.1, "optB88-vdW": 6.65, "RPBE": 8.65, "range": "2.11 eV, 29% of their mean size (0.56 eV without RPBE)", "signs": "agree"}, "in_rev-vdW-DF2": {"bonded": "C to 2 Pt (×2); C to 1 Pt (×2)", "bonds_to_the_slab_Å": {"C1–Pt(s)": [2.03, 2.13], "C3–Pt(s)": [2.19], "C4–Pt(s)": [1.97, 2.3], "C5–Pt(s)": [2.17]}, "own_bonds_Å": {"C1–C3": 1.47, "C3–C4": 1.47, "C4–C5": 1.47, "C5–C7": 1.47, "C3–C9": 1.47, "C7–C9": 1.37}, "bader_charge_e": -0.14, "bader_charges_e": {"C1": -0.13, "C3": -0.06, "C4": -0.13, "C5": -0.06, "C7": -0.02, "C9": -0.02}, "work_function_eV": {"clean": 5.95, "with_it": 5.16}, "d_band_centre_of_the_bonded_atoms_when_clean_eV": -2.18, "largest_move_of_a_slab_atom_Å": 0.22, "wavenumbers_cm-1": "122 145 243 280 282 375 423 567 568 611 641 730 748 783 809 898 919 992 1041 1063 1078 1197 1210 1251 1332 1459 2967 3034 3109 3127", "poses_and_their_eV_above_it_on_the_structures_mesh": [["C to 2 Pt (×2); C to 1 Pt (×2)", 0.0], ["C to 2 Pt (×2); C to 1 Pt (×2)", 0.09], ["C to 1 Pt; C to 2 Pt", 0.46]], "structure_Å": "C1 0.00 0.00 1.62; H2 0.25 -0.67 2.45; C3 -0.70 1.25 1.94; C4 -0.26 2.58 1.49; C5 -1.14 3.59 2.12; H6 -0.70 4.51 2.51; C7 -2.06 2.82 2.98; H8 -2.83 3.28 3.60; C9 -1.78 1.49 2.91; H10 -2.31 0.69 3.43; Pt(s) -0.98 -1.26 0.20; Pt(s) 1.35 0.24 0.11; Pt(s) -1.48 1.46 -0.10; Pt(s) 1.04 3.05 0.08; Pt(s) -1.75 4.26 0.15"}, "run_times": ["a search for a fragment's poses with the learned potential PET-MAD (86 atoms): 1,208 s on 16 vCPUs (Intel Xeon).", "relaxations with a learned potential, and not DFT (86 atoms): 26 s on one shared H100.", "rev-vdW-DF2 relaxation of a slab, 4 runs (76 to 86 atoms): 85 to 263 s each on 16 vCPUs (AMD EPYC, Intel Xeon).", "rev-vdW-DF2 single point on a slab, with a search for lower electronic states, 3 runs (76 to 86 atoms): 26 to 2,441 s each on 16 vCPUs (AMD EPYC, Intel Xeon).", "r²SCAN+rVV10 single point on a slab, with a search for lower electronic states, 2 runs (76 to 86 atoms): 201 to 271 s each on 16 vCPUs (AMD EPYC).", "optB88-vdW single point on a slab, with a search for lower electronic states, 2 runs (76 to 86 atoms): 106 to 180 s each on 16 vCPUs (AMD EPYC, Intel Xeon).", "RPBE single point on a slab, with a search for lower electronic states, 2 runs (76 to 86 atoms): 88 s each on 16 vCPUs (AMD EPYC, Intel Xeon).", "rev-vdW-DF2 force constants of an adsorbate by finite differences in the DFT code, 2 runs (86 atoms): 639 to 971 s each on 16 vCPUs (AMD EPYC, Intel Xeon)."]}